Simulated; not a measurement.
{"formula": "BaP2O6", "space_group": "P2_12_12_1", "property": "relaxed structure and formation energy", "method": {"name": "r²SCAN", "program": "dft", "known_error": "On oxides and halides in our tests, it missed measured formation enthalpies by 0.07 eV per atom and volumes by 1% on average. Its competing phases and elements may have used any of our builds. Put on one zero, their energies agreed within 0.13 meV per atom in nine of ten, but about one magnetic run in fifty ended in another state."}, "notes": ["A learned potential took the relaxation's first steps, and DFT finished it. No distortion of lower symmetry was looked for, except any that an order of spins or orbitals brings, so the crystal may be unstable against one.", "The hull is built from a list of measured and predicted phases of these elements, in the same method. Most of those were relaxed by a learned potential and then loosely by DFT, which in a few left the potential's cell as it was.", "A label such as P1 counts that element's sites, in the structure's order.", "The formation energy is relative to bcc Ba, black P (measured enthalpies usually start from red P or else from white P, which lies higher) and O₂ molecules.", "The gap in r²SCAN is typically 20 to 30% too narrow, by our tests."], "caution": "Some of these results are doubtful; see the notes after them.", "values": {"formation_energy_eV_per_atom": -2.736, "energy_above_hull_meV_per_atom": 0, "cohesive_energy_eV_per_atom": 5.61, "band_gap_eV": 6.24, "gap_is_direct": true, "least_direct_gap_eV": 6.24, "density_g_per_cm3": 3.88, "volume_Å3_per_atom": 14.06, "magnetic_order": "none", "dimensions_of_bonding": 3, "is_polar": false, "nearest_neighbours_Å": {"P–O": 1.48, "Ba–O": 2.77}, "neighbours": {"Ba": "10 O at 2.77 to 3.11 Å [2 more O at 3.52 to 3.63 Å]", "P1 and P2": "4 O at 1.48 to 1.64 Å", "O1, O2 and O3": "1 P at 1.48 to 1.49 Å and 2 Ba at 2.77 to 2.96 Å", "O4": "1 P at 1.49 Å and 3 Ba (1 at 2.86, 1 at 3.05 and 1 at 3.11 Å)", "O5": "2 P at 1.61 Å (130° apart)", "O6": "2 P at 1.61 and 1.64 Å (126° apart) and 1 Ba at 2.98 Å"}, "lowest_mixture_of_other_formulas": [{"formula": "Ba2P6O17", "space_group": "P2_1", "share_of_atoms": 0.556, "formation_energy_eV_per_atom": -2.573, "structure_is_from": "the Materials Project"}, {"formula": "Ba3P4O13", "space_group": "P-1", "share_of_atoms": 0.444, "formation_energy_eV_per_atom": -2.891, "structure_is_from": "the Materials Project"}], "energy_above_that_mixture_meV_per_atom": -21}, "measured": ["Measured at an unlisted temperature: a = 4.498 Å, b = 8.338 Å and c = 13.391 Å (Weil, Acta Crystallographica E, 2014; COD 2239027). The relaxed volume is 0.8% larger. In the measured cell, the relaxed fractional coordinates put every atom within 0.05 Å of its measured place.", "Measured on Ba(PO3)2 (amorphous): density 3.66 g/cm³ (melt-quenched glass).", "Measured: volume 14.08 Å³/atom (diffraction).", "Measured: volume 13.95 Å³/atom (293 K, diffraction)."], "structure": {"cell": {"a": 4.511, "b": 8.35, "c": 13.434}, "sites": [["Ba", "4a", 0.0107, 0.0554, 0.124], ["P", "4a", 0.0368, 0.3234, 0.6536], ["P", "4a", 0.0412, 0.9711, 0.3952], ["O", "4a", -0.0003, 0.868, 0.7402], ["O", "4a", 0.0249, 0.882, 0.2994], ["O", "4a", 0.0309, 0.66, 0.8829], ["O", "4a", 0.0384, 0.3814, 0.0127], ["O", "4a", 0.1319, 0.6391, 0.1155], ["O", "4a", 0.1342, 0.9558, 0.9154]], "relaxed_in": "r²SCAN", "before_relaxation": {"source": "a measured one from the Crystallography Open Database", "space_group": "P2_12_12_1", "cell": {"a": 4.498, "b": 8.338, "c": 13.391}, "sites": [["Ba", "4a", 0.0098, 0.052, 0.1245], ["P", "4a", 0.0362, 0.3262, 0.6533], ["P", "4a", 0.0413, 0.9688, 0.3961], ["O", "4a", 0.0024, 0.8707, 0.7405], ["O", "4a", 0.0272, 0.8778, 0.3012], ["O", "4a", 0.0307, 0.6631, 0.8831], ["O", "4a", 0.0397, 0.3816, 0.011], ["O", "4a", 0.1315, 0.636, 0.1158], ["O", "4a", 0.1343, 0.9571, 0.9161]]}}, "notes_on_the_results": {"notes": ["Through its 10 O, Ba shares faces with 2 Ba, edges with 2 Ba and 2 P, and corners with 2 Ba and 7 P. Through its 4 O, P1 shares corners with 5 Ba and 2 P (P–O–P 126 to 130°). Through its 4 O, P2 shares edges with 2 Ba, and corners with 2 Ba and 2 P (P–O–P 126 to 130°).", "Another structure of this formula, a measured one (COD 1008030) in space group P2_1/c, lies 1 meV per atom below the crystal, which counts as a tie, and has nearly the same volume.", "The relaxed crystal is itself among the listed phases, one from the Materials Project, and the Materials Project or the COD lists a sample in its space group.", "No moments survive from a start with parallel spins.", "The band gap is direct, at Γ."]}, "run_times": {"relaxation_and_ground_state": ["The learned potential PET-MAD, first guess at the structure, which DFT may not use (36 atoms): 16 s on 4 vCPUs (AMD EPYC).", "r²SCAN single point, 2 runs (36 atoms): 22 s (24 k-points, spin-polarised) and 26 s (72 k-points) on 16 vCPUs.", "r²SCAN relaxation (36 atoms, 24 k-points, 7 steps): 24 s on 16 vCPUs (AMD EPYC).", "r²SCAN single point with band energies, 2 runs (36 atoms, 24 k-points): 15 s (bands at 7 k-points) and 47 s (bands at 86 k-points) on 16 vCPUs (AMD EPYC).", "Together these used 37 vCPU-minutes."]}}